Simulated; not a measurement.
{"formula": "FeCo2Al8", "space_group": "Immm", "property": "relaxed structure and formation energy", "method": {"name": "r²SCAN", "program": "dft", "known_error": "On magnetic metals in our tests, it missed measured formation enthalpies by 0.08 eV per atom and volumes by 2% on average. Its competing phases and elements may have used one too. Put on one zero, their energies agreed within 0.13 meV per atom in nine of ten, but about one magnetic run in fifty ended in another state."}, "notes": ["A learned potential took the relaxation's first steps, and DFT finished it. No distortion of lower symmetry was looked for, except any that an order of spins or orbitals brings, so the crystal may be unstable against one.", "The hull is built from a list of measured and predicted phases of these elements, in the same method. Most of those were relaxed by a learned potential and then loosely by DFT, which in a few left the potential's cell as it was.", "In our tests the cohesive energies of 22 transition metals missed by 0.4 eV per atom on average, and a compound carries its elements' errors in proportion.", "The states at the Fermi level are averaged over about 0.1 eV.", "A label such as Al1 counts that element's sites, in the structure's order.", "The formation energy is relative to ferromagnetic bcc Fe, ferromagnetic fcc Co (lower in r²SCAN than its usual form) and fcc Al.", "Our list of phases has no other structure of this formula, so none was compared.", "r²SCAN puts the magnetic metals Cr, Fe and Co too low in energy beside many of their compounds, so one that has been made can seem unstable, most of all where that element is among its competing phases. In our tests, the formation energies of CoSb, Co₂P, Zr₂Co, HfCo₂, FeGe, FeSi and Cr₃Si lay about 0.1 to 0.2 eV per atom above measured ones, but those of Pt's alloys with Cr or Fe (CrPt₃, FePt, FePt₃ and Fe₃Pt) lay about as far below.", "r²SCAN can give a metal moments that are too large, or that the real one lacks, and can choose the wrong order."], "values": {"formation_energy_eV_per_atom": -0.281, "energy_above_hull_meV_per_atom": 61, "cohesive_energy_eV_per_atom": 4.18, "band_gap_eV": 0.0, "states_at_fermi_level_per_eV_per_atom": 0.19, "unenhanced_sommerfeld_coefficient_mJ_per_K2_per_mol_of_atoms": 0.45, "density_g_per_cm3": 4.33, "volume_Å3_per_atom": 13.59, "magnetic_order": "antiferromagnetic", "kind_of_order_is_decided_in_this_method": true, "net_moment_μB_per_formula_unit": 0.0, "dimensions_of_bonding": 3, "is_polar": false, "nearest_neighbours_Å": {"Fe–Al": 2.47, "Co–Al": 2.48}, "neighbours": {"Fe": "12 Al (4 at 2.47, 4 at 2.64 and 4 at 3.01 Å)", "Co": "10 Al at 2.48 to 2.60 Å", "Al1": "2 Co at 2.50 Å, 7 Al (1 at 2.56, 4 at 2.63 and 2 at 2.72 Å) and 2 Fe at 3.01 Å", "Al2": "2 Fe at 2.47 Å, 2 Co at 2.60 Å and 8 Al (2 at 2.63, 2 at 2.72 and 4 at 2.82 Å)", "Al3": "3 Co (1 at 2.48 and 2 at 2.54 Å), 8 Al at 2.63 to 3.10 Å and 1 Fe at 2.64 Å"}, "shortest_distances_of_other_pairs_Å": {"Fe–Co": 3.19, "Fe–Fe": 3.94, "Co–Co": 3.94}, "lowest_mixture_of_other_formulas": [{"formula": "Co2Al5", "space_group": "P6_3/mmc", "share_of_atoms": 0.636, "formation_energy_eV_per_atom": -0.408, "structure_is_from": "the Materials Project"}, {"formula": "Fe4Al13", "space_group": "C2/m", "share_of_atoms": 0.309, "formation_energy_eV_per_atom": -0.221, "structure_is_from": "the Materials Project"}, {"formula": "FeAl2", "space_group": "I4/mmm", "share_of_atoms": 0.054, "formation_energy_eV_per_atom": -0.251, "structure_is_by_analogy": true}], "energy_above_that_mixture_meV_per_atom": 61}, "structure": {"cell": {"a": 3.939, "b": 7.107, "c": 10.679}, "sites": [["Fe", "2a", 0, 0, 0], ["Co", "4i", 0, 0, 0.2987], ["Al", "4h", 0, 0.18, 0.5], ["Al", "4j", 0.5, 0, 0.14], ["Al", "8l", 0, 0.2819, 0.1614]], "relaxed_in": "r²SCAN", "before_relaxation": {"source": "a calculated one from the Alexandria database", "space_group": "Immm", "cell": {"a": 3.966, "b": 7.161, "c": 10.708}, "sites": [["Fe", "2a", 0, 0, 0], ["Co", "4i", 0, 0, 0.2988], ["Al", "4h", 0, 0.1804, 0.5], ["Al", "4j", 0.5, 0, 0.1387], ["Al", "8l", 0, 0.2817, 0.1608]]}}, "run_times": {"relaxation_and_ground_state": ["The learned potential PET-OMat, first guess at the structure, which DFT may not use (11 atoms): 14 s on 4 vCPUs (Intel Xeon).", "r²SCAN single point, 3 runs (11 atoms): from 7 s (288 k-points, light settings) to 23 s (288 k-points, spin-polarised, light settings) on 4 vCPUs (AMD EPYC), summing to 44 s.", "r²SCAN single point, 12 runs (spin-polarised): from 9 s (11 atoms, 360 k-points, light settings) to 22 s (22 atoms, 320 k-points) on 16 vCPUs (AMD EPYC), summing to 3.0 min.", "r²SCAN relaxation, 2 runs (spin-polarised): 11 s (11 atoms, 288 k-points, 4 steps) and 24 s (22 atoms, 144 k-points, 5 steps) on 16 vCPUs (AMD EPYC).", "r²SCAN single point with band energies (22 atoms, 320 k-points, bands at 207 k-points, spin-polarised): 38 s on 16 vCPUs (AMD EPYC).", "Together these used 71 vCPU-minutes."]}}